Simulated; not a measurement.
{"formula": "InSbO4", "space_group": "P2_1/c", "property": "doping limits", "method": {"name": "r²SCAN supercells of the charged native defects, at one k-point, corrected for their size, and set against HSE06's band edges", "program": "VASP 6.6.1, with our DFT code for the band edges and the permittivity, and pydefect 0.10.1 for the correction", "known_error": "Where two crystals' limits differed by 0.75 eV or more, the one with the lower value had reached the higher measured carrier density in 26 of 26 p-type pairs, mostly against three oxides, and 36 of 47 n-type ones, and in wide gaps the limits can be too hopeful by 0.7 eV or more."}, "notes": ["The limits are from vacancies of In, Sb and O; interstitial In, Sb and O; the antisites O on Sb, O on In, Sb on O, Sb on In, In on O and In on Sb. Net charges are in brackets, with any spin. With its electrons paired, each is taken at its usual charges, or, if it has none, at growing charges of both signs, up to one that is too great for it, and beyond 4 only as far as its ions' full charges lead. Unpaired electrons are tried where one of those states has a level for them. A listed state needn't be the defect's stable one anywhere in the gap, and at a high charge may include carriers that the host traps beside it. The supercell has 72 atoms, and its images lie 9.6 Å apart. There, at one mean-value k-point, away from Γ, VASP relaxed 110 defect structures with PBEsol, and then, with r²SCAN, each defect's best at each charge that it held. A relaxation stops, often at its first step in the second functional, once it is predicted to gain under 4 meV more in the first or 8 meV in the second, and that gain is counted. One that runs out of steps may have up to 50 meV left. The size correction (after Kumagai and Oba) uses a static permittivity of 9.8 to 13.0 by axis.", "A limit is the Fermi level at which the first of these native defects costs nothing, and says nothing of whether a dopant dissolves or is shallow.", "The remaining notes are on the crystal's structure and ground state.", "The gap of an oxide of Zn, Cd, In or tetravalent Sn in r²SCAN is often half the real one."], "caution": "Some of these results are doubtful; see the notes after them.", "structure": {"cell": {"a": 5.754, "b": 4.802, "c": 5.691, "beta": 111.22}, "sites": [["In", "2a", 0, 0, 0], ["Sb", "2d", 0.5, 0, 0.5], ["O", "4e", 0.1712, 0.1714, 0.3686], ["O", "4e", 0.3631, 0.7141, 0.6737]], "relaxed_in": "r²SCAN", "starting_structure": "a calculated one from the Alexandria database"}, "values": {"host_band_gap_eV": 2.74, "p_type_limit_above_valence_band_eV": 1.74, "n_type_limit_below_conduction_band_eV": -1.24, "growth_for_these_limits": "the best for each doping"}, "ground_state": {"method": "r²SCAN", "program": "our DFT code", "energy_above_hull_meV_per_atom": 0, "magnetic_order": "none"}, "notes_on_the_results": {"notes": ["Aligned by the mean electrostatic potential, HSE06's valence-band top lies 0.88 eV below r²SCAN's, and its conduction-band bottom 0.23 eV above r²SCAN's, whose gap is 1.62 eV with the supercell's settings. These values leave out spin–orbit coupling, which hardly changes the ground state's gap. The chemical potentials are bounded by the crystal's competing phases, calculated in our DFT code with r²SCAN at 0 K, and by O₂ at 1000 K and 1 bar, with free energies from CODATA and the NIST-JANAF tables. Any lower form of its own formula is ignored.", "p-type limit: 1.74 eV, counted from the valence-band top into the gap. With the Fermi level there, Sb on In (2+) costs nothing. This is in the growth that favours p-type doping most, with chemical potentials, counted from the elements at 0 K, of −2.98 eV for In, −2.96 eV for Sb and −1.10 eV for O, in equilibrium with O₂ gas at 1000 K and 1 bar and solid In₂O₃ from the Materials Project.", "In that growth, with the Fermi level at the valence-band top, the formation energies, in the order in which the donors would pin it, are −3.48 eV for Sb on In (2+), −1.61 eV for the O vacancy (2+), −2.30 eV for interstitial In (3+), −3.05 eV for interstitial Sb (5+), −0.58 eV for Sb on In (+, spin 1/2), −1.69 eV for Sb on O (5+), −1.28 eV for interstitial Sb (4+, spin 1/2), −1.17 eV for In on O (5+), −0.80 eV for In on O (4+, spin 1/2), −0.40 eV for In on O (3+), −0.32 eV for interstitial Sb (3+), −0.01 eV for Sb on O (4+, spin 1/2), 0.37 eV for the O vacancy (+, spin 1/2), 1.71 eV for Sb on O (3+), 1.97 eV for interstitial In (2+, spin 1/2), 2.88 eV for In on O (2+, spin 1/2), 3.81 eV for Sb on O (2+, spin 1/2), 8.16 eV for O on Sb (3+), 8.07 eV for O on Sb (2+, spin 3/2), 4.94 eV for interstitial In (+), 5.24 eV for In on O (+), 6.38 eV for Sb on O (+), 7.02 eV for O on In (+, spin 1) and 9.74 eV for O on Sb (+, spin 1). Where a defect costs more at a greater charge, by these energies it never takes that charge with the Fermi level in the gap. Sb on In (2+) has 6 O at 2.00 to 2.06 Å, where In had 6 O at 2.13 to 2.21 Å.", "n-type limit: −1.24 eV, counted from the conduction-band bottom into the gap, and so inside the band. Only with the Fermi level there would In on Sb (2−) cost nothing. This is in the growth that favours n-type doping most, with chemical potentials, counted from the elements at 0 K, of −1.92 eV for In, −0.57 eV for Sb and −1.96 eV for O, in equilibrium with solid SbO₂ from the Materials Project and solid Sb₂O₃ from the Materials Project.", "In that growth, with the Fermi level at the conduction-band bottom, the formation energies, in the order in which the acceptors would pin it, are 2.49 eV for In on Sb (2−), 5.21 eV for the In vacancy (3−), 10.87 eV for the Sb vacancy (5−), 5.08 eV for interstitial O (2−), 14.50 eV for O on Sb (5−), 6.04 eV for the In vacancy (2−, spin 1/2), 9.45 eV for O on In (3−), 13.36 eV for O on Sb (4−, spin 1/2), 3.79 eV for In on Sb (−, spin 1/2), 12.73 eV for O on Sb (3−), 8.79 eV for O on In (2−, spin 1/2), 4.63 eV for interstitial O (−, spin 1/2), 12.85 eV for O on Sb (2−, spin 1/2), 7.96 eV for Sb on O (−), 8.83 eV for O on In (−) and 12.98 eV for O on Sb (−, spin 1). Where a defect costs more at a greater charge, by these energies it never takes that charge with the Fermi level in the gap. For the Sb vacancy (4−) there is only a rough estimate from PBEsol, by which it would pin the Fermi level later. In on Sb (2−) has 6 O at 2.09 to 2.17 Å, where Sb had 6 O at 1.95 to 2.02 Å.", "HSE06 often falls short in a gap this wide. DD-RSH-CAM, a hybrid whose exact exchange follows the crystal's screening in r²SCAN, puts the band edges 4.0 eV apart, by our DFT code and without spin–orbit coupling. In oxides that is often 0.5 eV or more too wide. With its edges in place of HSE06's, the same defects would give a p-type limit of 2.77 eV and an n-type limit of −0.99 eV. In our tests on four oxides and nitrides, published n-type limits lay within about 0.2 eV of DD-RSH-CAM's, and three p-type ones between the two hybrids'.", "O on In (3+), O on In (2+), Sb on O (7+) and Sb on O (6+) are left out, since each doesn't hold that charge here, and takes electrons from the valence band or from distant atoms. O on Sb (7−), O on Sb (6−), O on In (5−), O on In (4−), Sb on O (3−), Sb on O (2−), In on O (−), In on Sb (4−) and In on Sb (3−) are left out, since each doesn't hold that charge here, and gives electrons to the conduction band or to distant atoms. Whether a defect holds a charge was tested only in PBEsol or r²SCAN, so a state that is left out might be held with the Fermi level between r²SCAN's band edge and HSE06's. The n-type limit lies beyond r²SCAN's own band edge, so such a state could pin the Fermi level sooner. One of the runs for O on Sb (−, spin 1) gave no usable energy, so a cheaper form may have been missed. A hole or an electron in a wide orbital that is made of a band's own states is taken to move with that band's edge from r²SCAN to HSE06. The formation energies above include that change, which is 0.47 eV for interstitial In (+), 0.23 eV for interstitial In (2+, spin 1/2) and 0.23 eV for Sb on In (+, spin 1/2). Far inside a band, a charge state that wasn't calculated can form first. So may one that the defect doesn't hold at the band's edge. Such a limit can therefore be too hopeful, by up to about 1 eV."]}, "run_times": {"this_property": ["Our DFT code, r²SCAN single point (12 atoms, 64 k-points): 11 s on 4 vCPUs (AMD EPYC).", "Our DFT code, HSE06 single point (12 atoms, 64 k-points): 28 s on 16 vCPUs (AMD EPYC).", "Our DFT code, r²SCAN single point with band energies (12 atoms, 126 k-points, bands at 4 k-points): 13 s on 4 vCPUs (AMD EPYC).", "Our DFT code, r²SCAN DFPT Γ-point phonons, permittivity and Born charges with their ground state (12 atoms, 96 k-points, further k-points of its own for the field's response): 83 s on 16 vCPUs (AMD EPYC).", "pydefect, finite-size charge corrections, 154 runs: 1 to 7 s each on 4 vCPUs, summing to 6.3 min.", "Our DFT code, r²SCAN DFPT permittivity and Born charges with their ground state (12 atoms, 96 k-points, further k-points of its own for the field's response): 72 s on 16 vCPUs (AMD EPYC).", "Our DFT code, RPA@r²SCAN dielectric matrix at one q-point with its ground state (12 atoms, 6 k-points, 1,316 empty bands, 150 eV screening cutoff): 32 s on 16 vCPUs (Intel Xeon).", "Our DFT code, DD-RSH-CAM single point (12 atoms, 64 k-points): 35 s on 16 vCPUs (Intel Xeon).", "Its runs, timed or not, include those on the perfect crystal, and any on an element, but not those behind its hull of competing phases."]}}